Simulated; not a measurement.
{"formula": "AgInSe2", "space_group": "I-42d", "property": "point defect", "of": {"defect": "Mn on In's site"}, "method": {"name": "r²SCAN+rVV10 supercell at one k-point, searched from several starting structures in PBEsol, corrected for its size, and set against HSE06's band edges", "program": "VASP 6.6.1, with our DFT code for the band edges and the permittivity, and pydefect 0.10.1 for the correction", "known_error": "Twenty-nine levels of Ti to Cu, nearly all in tetrahedral semiconductors, were 0.2 eV from measured ones on average, but both in gaps of over 3.5 eV were 0.8 too high; formation energies were 0.5 eV off for Schottky and Frenkel pairs, nearly all in halides, and a like calculation of neutral oxygen vacancies was 0.8 eV off."}, "notes": ["Where Mn has a partly filled d or f shell, its levels are less sure, since r²SCAN misplaces such a shell.", "Only the nearest neighbours are listed, so longer bonds may be left out.", "The remaining notes are on the crystal's structure and ground state.", "r²SCAN+rVV10 puts Cu's and Ag's filled d levels too high, so such a compound's gap is typically 0.6 to 1.1 eV too narrow, and can close."], "caution": "Some of these results are doubtful; see the notes after them.", "structure": {"cell": {"a": 6.117, "c": 11.803}, "sites": [["Ag", "4a", 0, 0, 0], ["In", "4b", 0, 0, 0.5], ["Se", "8d", 0.2555, 0.25, 0.125]], "relaxed_in": "r²SCAN+rVV10", "starting_structure": "a measured one from the Crystallography Open Database"}, "values": {"host_band_gap_eV": 0.93, "stable_charges": [0, -1], "further_charges_may_be_stable": true, "transition_levels": [{"charges": "0/-1", "above_valence_band_eV": null, "below_conduction_band_eV": null}], "formation_energy_with_fermi_level_at_valence_band_top_eV": {"0": null, "-1": 1.03}, "formation_energy_with_fermi_level_in_mid_gap_eV": 0.57, "growth_for_these_energies": {"favours_the_defect": "most", "chemical_potentials_from_elements_at_0_K_eV": {"Mn": -1.67, "In": -1.51}, "in_equilibrium_with": ["solid Ag₂Se from the Materials Project", "solid MnSe from the Materials Project", "solid MnSe₂ (structure by analogy)"]}, "unpaired_electrons": {"0": 4, "-1": 5}}, "ground_state": {"method": "r²SCAN+rVV10", "program": "our DFT code", "energy_above_hull_meV_per_atom": 0, "magnetic_order": "none"}, "notes_on_the_results": {"notes": ["Charges from +4 to −2 were calculated, in a supercell of 48 atoms whose images lie 11.3 Å apart. There, at one mean-value k-point, away from Γ, VASP relaxed 35 defect structures with PBEsol, and then, with r²SCAN+rVV10, the best at each charge that the defect held. A relaxation stops, often at its first step in the second functional, once it is predicted to gain under 4 meV more in the first or 8 meV in the second, and that gain is counted. One that runs out of steps may have up to 50 meV left. The size correction (after Kumagai and Oba) uses a static permittivity of 10.5 to 11.1 by axis, from our DFT code's perturbation theory with r²SCAN. That functional gives this crystal a direct gap of only 0.41 eV, so the permittivity is a rough one, from a coarse k-mesh that avoids the points of high symmetry.", "Aligned by the mean electrostatic potential, HSE06's valence-band top lies 0.35 eV below r²SCAN+rVV10's, and its conduction-band bottom 0.24 eV above r²SCAN+rVV10's, whose gap is 0.35 eV with the supercell's settings. Unless it is said below, a deep level stays put while those edges move, so its depth changes by that edge's shift.", "At a charge of 0 the hole has a wide orbital made of the band's own states, so that hole's energy is counted from the valence-band top, and moves with it from r²SCAN to HSE06. It isn't clear whether one of its orbitals shifts with a band edge from r²SCAN to HSE06, which leaves its acceptor level (between 0.12 and 0.47 eV above the valence-band top) unsettled.", "At a charge of 0, with four unpaired electrons and 89% of the atoms' spin on one Mn, it has 4 Se at 2.48 Å, where In had 4 Se at 2.60 Å. At a charge of −1, with five unpaired electrons and 96% of the atoms' spin on one Mn, it has 4 Se at 2.51 Å, where In had 4 Se at 2.60 Å.", "These numbers aren't settled, and are only for information. With the Fermi level at the valence-band top, the formation energy came out at 4.16 eV at a charge of +4, 0.92 eV at 0 and 6.32 eV at −2. Counted from the valence-band top, the runs put the level (0/−1) at 0.12 eV.", "With the Fermi level at the valence-band top, the formation energy is 2.42 eV at a charge of +2 and 1.08 eV at +1. By these runs those charges are never stable, and in a larger cell the defect may not keep them.", "Elemental Mn is taken as antiferromagnetic, body-centred cubic δ-Mn. That came out below α-Mn, the real form at room temperature, in the collinear magnetic orders that we calculated."]}, "run_times": {"this_property": ["Our DFT code, r²SCAN single point, 2 runs (8 atoms): 8 s (75 k-points) and 14 s (200 k-points) on 4 vCPUs.", "Our DFT code, r²SCAN single point with band energies, 3 runs (8 atoms, 5×5×5 k-mesh): from 10 s (bands at 3 k-points) to 20 s (bands at 70 k-points) on 4 vCPUs (AMD EPYC), summing to 40 s.", "Our DFT code, HSE06 single point, 2 runs (8 atoms, 75 k-points): 35 to 37 s each on 16 vCPUs (AMD EPYC).", "Our DFT code, r²SCAN DFPT permittivity and Born charges with their ground state (8 atoms, 75 k-points): 2.3 min on 16 vCPUs (AMD EPYC).", "Our DFT code, r²SCAN DFPT Γ-point phonons with their ground state (8 atoms, 75 k-points): 11 min on 16 vCPUs (AMD EPYC).", "pydefect, finite-size charge corrections, 36 runs: 2 to 3 s each on 4 vCPUs, summing to 78 s.", "Its runs, timed or not, include those on the perfect crystal, and any on an element, but not those behind its hull of competing phases."]}}